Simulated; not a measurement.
{"formula": "Ag2GaAlO4", "space_group": "P-3m1", "property": "point defect", "of": {"defect": "Mg on Ga's site"}, "method": {"name": "HSE06 supercell at one k-point, with the atoms held where r²SCAN left them after a search in PBEsol, and corrected for its size", "program": "VASP 6.6.1, with our DFT code for the band gap and the permittivities, and pydefect 0.10.1 for the correction", "known_error": "Only two deep acceptors' levels were checked, which were 0.06 and 0.13 eV deeper than measured."}, "notes": ["Charges from +1 to −1 were calculated, in a supercell of 96 atoms whose images lie 10.2 Å apart. There, at one mean-value k-point, away from Γ, VASP relaxed eight defect structures with PBEsol, and then, with r²SCAN, the best at each charge that the defect held. A relaxation stops, often at its first step in the second functional, once it is predicted to gain under 4 meV more in the first or 8 meV in the second, and that gain is counted. One that runs out of steps may have up to 50 meV left. The size correction (after Kumagai and Oba) uses a static permittivity of 8.2 to 11.4 by axis.", "Only the nearest neighbours are listed, so longer bonds may be left out.", "The remaining notes are on the crystal's structure and ground state.", "r²SCAN puts Cu's and Ag's filled d levels too high, so such a compound's gap is typically 0.8 to 1.5 eV too narrow, and can close."], "caution": "Some of these results are doubtful; see the notes after them.", "structure": {"cell": {"a": 2.931, "c": 12.349}, "sites": [["Ag", "2d", "1/3", "2/3", 0.253], ["Ga", "1a", 0, 0, 0], ["Al", "1b", 0, 0, 0.5], ["O", "2d", "1/3", "2/3", 0.0827], ["O", "2d", "1/3", "2/3", 0.4238]], "relaxed_in": "r²SCAN", "starting_structure": "a calculated one from the Open Quantum Materials Database"}, "values": {"host_band_gap_eV": 2.42, "stable_charges": [0, -1], "transition_levels": [{"charges": "0/-1", "above_valence_band_eV": null, "below_conduction_band_eV": null}]}, "ground_state": {"method": "r²SCAN", "program": "our DFT code", "energy_above_hull_meV_per_atom": 8, "magnetic_order": "none"}, "notes_on_the_results": {"notes": ["VASP then ran HSE06 on two of the defect's structures and on the perfect cell, with the atoms held. Those are the states that were stable in r²SCAN or might become so, and the hybrid hasn't tested any other charge. The valence-band top is the perfect cell's highest level, moved by r²SCAN's step from its k-point to the true top, and the gap of 2.4 eV is HSE06's by our DFT code.", "A carrier is widely spread in the hybrid. In so small a cell its exchange with itself and the size correction then make its level too deep, so that isn't settled. In our tests such acceptors came out 0.15 to 0.35 eV deeper than measured.", "As the Fermi level rises through the gap, the defect's charge goes from 0 to −1. (0/−1) isn't settled, and came out 0.32 eV above the valence-band top and 2.10 eV below the conduction-band bottom. No positive state was found to be stable in the gap.", "Counting from the valence-band top, the study from r²SCAN's energies, in the same gap, has (0/−1) not settled.", "At a charge of −1, it has 6 O at 2.04 Å, where Ga had 6 O at 1.98 Å. At a charge of 0, with one unpaired electron, it has 6 O at 2.03 Å, where Ga had 6 O at 1.98 Å.", "At a charge of 0 a carrier has a wide orbital, which in so small a cell gains up to 0.12 eV too much by exchange with itself, so it may be bound that much less. At a charge of 0 the structure wasn't relaxed in the hybrid, and may spread the hole too far in so polar a crystal, so its level may be deeper.", "HSE06 often makes so wide a gap too narrow, by a few tenths of an eV or, in the widest, by over 2 eV, so levels may lie further from one edge or both than is given, and one just inside the true gap may be missed."]}, "run_times": {"this_property": ["Our DFT code, r²SCAN single point (8 atoms, 128 k-points): 5 s on 4 vCPUs (AMD EPYC).", "Our DFT code, HSE06 single point with band energies (8 atoms, 225 k-points, bands at 3 k-points): 62 s on 16 vCPUs (AMD EPYC).", "Our DFT code, r²SCAN single point with band energies (8 atoms, 225 k-points, bands at 4 k-points): 7 s on 4 vCPUs (AMD EPYC).", "Our DFT code, r²SCAN DFPT Γ-point phonons, permittivity and Born charges with their ground state (8 atoms, 225 k-points, further k-points of its own for the field's response): 18 s on 16 vCPUs (AMD EPYC).", "pydefect, finite-size charge corrections, 11 runs: 2 to 3 s each on 4 vCPUs, summing to 29 s.", "Its runs, timed or not, include those on the perfect crystal, and the semilocal search for the defect's structures."]}}